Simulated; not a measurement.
{"formula": "La3BiS6", "space_group": "R-3", "property": "refractive index and optical absorption", "method": {"name": "r²SCAN with spin–orbit coupling, by independent particles, with the shift that would give HSE06's gap without the coupling, and without excitons, local fields or phonons", "program": "dft", "known_error": "In our tests it missed 15 measured gaps of compounds of Tl, Pb or Bi by 0.4 eV on average, mostly too low, and eight refractive indices were 4% too high."}, "notes": ["Each transition is smeared by 0.1 eV, which limits how well an onset is placed.", "r²SCAN misplaces the f levels of La, so the transitions from or to them are unreliable.", "The remaining notes are on the crystal's structure and ground state.", "Without spin–orbit coupling, the gap in r²SCAN+rVV10 of a compound of Pb, Bi or Po can be far wider than the real one, as it is in PbTe and Bi₂Te₃.", "With spin–orbit coupling a gap in r²SCAN+rVV10 is usually too narrow, so it needn't be nearer the real one than the gap without."], "structure": {"cell": {"a": 11.995, "c": 14.15}, "sites": [["La", "18f", 0.0471, 0.2689, 0.2036], ["Bi", "3a", 0, 0, 0], ["Bi", "3b", 0, 0, 0.5], ["S", "18f", 0.0222, 0.2124, 0.4009], ["S", "18f", 0.031, 0.1912, 0.876]], "relaxed_in": "r²SCAN+rVV10", "starting_structure": "a calculated one from the Alexandria database"}, "values": {"refractive_index_at_long_wavelengths": 2.55, "electronic_permittivity": 6.48, "refractive_index_at_589_nm": 2.8, "refractive_index_at_589_nm_by_polarisation": {"across c": 2.83, "along c": 2.74}, "birefringence_at_long_wavelengths": 0.064, "birefringence_at_589_nm": 0.094, "abbe_number": null, "onset_of_direct_absorption_at_1_per_μm_eV": 2.61, "onset_above_band_gap_eV": 0.19, "onset_of_direct_absorption_at_10_per_μm_eV": 2.93, "direct_absorption_at_589_nm_per_μm": 0, "efficiency_of_an_ideal_solar_cell_0.5_μm_thick_by_direct_absorption_percent": 9.5}, "ground_state": {"method": "r²SCAN+rVV10", "program": "dft", "energy_above_hull_meV_per_atom": 78, "magnetic_order": "none"}, "notes_on_the_results": {"notes": ["Every transition is moved up by 0.48 eV, which without the coupling would make the least direct gap 3.21 eV, as in HSE06. The coupling narrows r²SCAN's least direct gap by 0.60 eV, to 2.13 eV, which the shift makes 2.61 eV. It narrows r²SCAN's band gap by 0.64 eV, and the same change turns the 3.07 eV in HSE06 into 2.42 eV.", "Up to 10 eV, the mean ε₂, smoothed, has peaks of 4.1 at 3.1 eV and 9.7 at 5.0 eV.", "The mean index rises by 0.3556 from 656 to 486 nm, for an Abbe number of 5.1, which doesn't count, since the crystal absorbs at or near those wavelengths.", "Sunlight (AM1.5G) offers 7.2 mA/cm² above the band gap of 2.42 eV, of which a film 500 nm thick on a mirror, with no reflection at its front, absorbs 4.9 by direct transitions. With only the radiative loss of a perfect absorber with that gap, a film's efficiency would be 9.5%.", "Without the coupling, by the same functional and shift, absorption would reach 1 per μm at 3.21 eV, which is 0.14 eV above its band gap of 3.07 eV; the index at 589 nm would be 2.70; the Abbe number would be 9.9; a film's efficiency would be 2.6%."]}, "run_times": {"this_property": ["r²SCAN single point (20 atoms, 3×3×3 k-mesh): 16 s on 4 vCPUs (AMD EPYC).", "r²SCAN single point (20 atoms, 81 k-points): 10 s on 16 vCPUs (AMD EPYC).", "r²SCAN single point with band energies, 2 runs (20 atoms, 3×3×3 k-mesh): 12 s (bands at 12 k-points) and 16 s (bands at 35 k-points) on 16 vCPUs (AMD EPYC).", "HSE06 single point with band energies (20 atoms, 3×3×3 k-mesh, bands at 3 k-points): 47 s on 16 vCPUs (AMD EPYC).", "r²SCAN+SOC single point with band energies (20 atoms, 3×3×3 k-mesh, with a search for the band edges over many further k-points): 21 s on 16 vCPUs (AMD EPYC).", "r²SCAN+SOC single point with independent-particle optics (20 atoms, 54 k-points, 432-point k-mesh for the optics, 352 empty bands): 34 min on 32 vCPUs (AMD EPYC).", "r²SCAN single point with independent-particle optics (20 atoms, 54 k-points, 432-point k-mesh for the optics, 176 empty bands): 2.3 min on 16 vCPUs (AMD EPYC).", "r²SCAN single point with independent-particle optics (20 atoms, 32 k-points, 176 empty bands): 39 min on 4 vCPUs (AMD EPYC).", "Together these used 22 vCPU-hours."]}}